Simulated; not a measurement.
{"formula": "Mg2SnN", "space_group": "P6_3/mmc", "property": "relaxed structure and formation energy", "method": {"name": "r²SCAN", "program": "dft", "known_error": "On compounds other than oxides and halides in our tests, it missed measured formation enthalpies by 0.06 eV per atom and volumes by 1.6% on average. Its competing phases and elements may have used one too. Put on one zero, their energies agreed within 0.13 meV per atom in nine of ten, but about one magnetic run in fifty ended in another state."}, "notes": ["A learned potential took the relaxation's first steps, and DFT finished it. No distortion of lower symmetry was looked for, except any that an order of spins or orbitals brings, so the crystal may be unstable against one.", "The values with spin–orbit coupling rest on a further run, with no atom moved. All the others leave it out.", "The hull is built from a list of measured and predicted phases of these elements, in the same method. Most of those were relaxed by a learned potential and then loosely by DFT, which in a few left the potential's cell as it was.", "The states at the Fermi level are averaged over about 0.1 eV.", "The formation energy is relative to hcp Mg, grey Sn and N₂ molecules."], "values": {"formation_energy_eV_per_atom": -0.567, "energy_above_hull_meV_per_atom": 58, "cohesive_energy_eV_per_atom": 3.43, "band_gap_eV": 0.0, "states_at_fermi_level_per_eV_per_atom": 0.24, "unenhanced_sommerfeld_coefficient_mJ_per_K2_per_mol_of_atoms": 0.56, "density_g_per_cm3": 4.46, "volume_Å3_per_atom": 16.89, "magnetic_order": "none", "formation_energy_with_spin_orbit_eV_per_atom": -0.568, "band_gap_with_spin_orbit_eV": 0.0, "states_at_fermi_level_with_spin_orbit_per_eV_per_atom": 0.24, "dimensions_of_bonding": 3, "is_polar": false, "nearest_neighbours_Å": {"Mg–N": 2.12, "Sn–Sn": 3.22}, "neighbours": {"Mg": "3 N at 2.12 Å, 9 Mg (3 at 2.76 and 6 at 3.22 Å) and 3 Sn at 3.31 Å", "Sn": "6 Sn at 3.22 Å and 6 Mg at 3.31 Å", "N": "6 Mg at 2.12 Å [NMg₆ octahedron, angles 81 to 99°]"}, "lowest_mixture_of_other_formulas": [{"formula": "Mg3N2", "space_group": "Ia-3", "share_of_atoms": 0.625, "formation_energy_eV_per_atom": -0.922, "structure_is_from": "the Materials Project"}, {"formula": "Mg2Sn", "space_group": "Fm-3m", "share_of_atoms": 0.188, "formation_energy_eV_per_atom": -0.26, "structure_is_from": "the Materials Project"}, {"formula": "Sn", "share_of_atoms": 0.188}], "energy_above_that_mixture_meV_per_atom": 58}, "structure": {"cell": {"a": 3.225, "c": 15.002}, "sites": [["Mg", "4f", "1/3", "2/3", 0.5679], ["Sn", "2c", "1/3", "2/3", 0.25], ["N", "2a", 0, 0, 0]], "relaxed_in": "r²SCAN", "before_relaxation": {"source": "a calculated one, made by putting other elements into a structure from the Materials Project or the Crystallography Open Database and relaxing it with the learned potential PET-OMat", "space_group": "P6_3/mmc", "cell": {"a": 3.263, "c": 14.782}, "sites": [["Mg", "4f", "1/3", "2/3", 0.5696], ["Sn", "2c", "1/3", "2/3", 0.25], ["N", "2a", 0, 0, 0]]}}, "notes_on_the_results": {"notes": ["Through its 3 N, Mg shares edges with 3 Mg, and corners with 9 Mg (Mg–N–Mg 99 to 180°). That count leaves out Sn.", "Another structure of this formula, one from Alexandria in space group R-3m, lies 1 meV per atom below the crystal, which counts as a tie, and has nearly the same volume.", "No lower state came from starting with parallel or opposed spins."]}, "run_times": {"relaxation_and_ground_state": ["The learned potential PET-MAD, first guess at the structure, which DFT may not use (8 atoms): 12 s on 4 vCPUs (Intel Xeon).", "r²SCAN single point, 8 runs: from 4 s (8 atoms, 363 k-points, light settings) to 96 s (16 atoms, 216 k-points, spin-polarised, light settings) on 4 vCPUs, summing to 3.4 min.", "r²SCAN single point (32 atoms, 108 k-points, spin-polarised, light settings): 3 s on one H100 GPU.", "r²SCAN relaxation (8 atoms, 432 k-points, 6 steps): 11 s on 4 vCPUs (AMD EPYC).", "r²SCAN relaxation (8 atoms, 900 k-points, 7 steps): 7 s on 16 vCPUs (AMD EPYC).", "r²SCAN single point with band energies (8 atoms, 432 k-points, bands at 150 k-points): 8 s on 4 vCPUs (AMD EPYC 9R05).", "r²SCAN single point with density of states (8 atoms, 162 k-points, 1,296-point k-mesh for the density of states): 6 s on 4 vCPUs (Intel Xeon 6975P-C).", "r²SCAN+SOC single point with density of states (8 atoms, 162 k-points, 1,296-point k-mesh for the density of states): 26 s on 4 vCPUs (Intel Xeon 6975P-C).", "Together these used 20 vCPU-minutes and 3 s of an H100."]}}